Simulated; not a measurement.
{"formula": "CuCrO2", "space_group": "R-3m", "property": "the electronic and static permittivities, Born charges and optical vibrations at Γ", "method": {"name": "the dielectric response, starting from the crystal as relaxed in r²SCAN0", "program": "our DFT code", "run_in": "r²SCAN, with HSE06's ε∞", "as_run": ["A magnet's response isn't set up here in r²SCAN0, so the crystal was relaxed again in r²SCAN. Its cell is then 0.3% larger, and its gap on the k-mesh is 1.96 eV."], "in_general": "Perturbation theory gives the electronic permittivity and, except in most magnets, the Born charges. Where it can't take the ground state's functional, another stands in. Harmonic vibrations give the ions' part. Against measurements, r²SCAN's electronic permittivity was typically 5% off (HSE06's 2%), at worst 31% high or 66% low, and the top frequency 3%. Across 120 crystals, r²SCAN's static permittivity was typically 4% off below 20, and 21% above. Our DFT code gives the electrons' response and force constants. A repeat uses VASP. Our own scripts take slopes where runs give only forces or Berry phases, impose symmetry and sum rules, find the modes, and apply Gonze and Lee's formulas."}, "notes": ["A magnet's response isn't set up here in r²SCAN0, so the crystal was relaxed again in r²SCAN. Its cell is then 0.3% larger, and its gap on the k-mesh is 1.96 eV."], "caution": "Some of these results are doubtful; see the notes after them.", "values": {"electronic_permittivity": "5.66 (in HSE06, on the structure from r²SCAN)", "static_permittivity": 8.6, "refractive_index": "2.38 (in HSE06, on the structure from r²SCAN)", "birefringence": "0.269 (in HSE06, on the structure from r²SCAN)", "lowest_optical_vibration_at_Γ_in_cm⁻¹": "144 (in r²SCAN)", "highest_vibration_at_Γ_without_the_longitudinal_shift_in_cm⁻¹": "700 (in r²SCAN)", "highest_vibration_at_Γ_with_the_longitudinal_shift_in_cm⁻¹": 769}, "structure": {"cell": {"a": 2.966, "c": 16.996}, "sites": [["Cu", "3a", 0, 0, 0], ["Cr", "3b", 0, 0, 0.5], ["O", "6c", 0, 0, 0.108]], "relaxed_in": "r²SCAN0", "starting_structure": "a measured one from the Crystallography Open Database"}, "notes_on_the_results": {"notes": ["Our DFT code calculated the vibrations at Γ and the Born charges in r²SCAN, from the forces and the Berry phases with atoms moved, for the relaxed crystal, in its magnetic order and averaged over that order's domains. Perturbation theory here doesn't take that functional with spin, so the electronic permittivity is HSE06's, on the same structure. The field's k-mesh was a little too coarse. So the response is corrected by half of the change that PBEsol+U shows from that mesh to a converged one, since HSE06's electronic permittivity changed by about that share in our tests. Uncorrected, its mean is 5.56. In our tests HSE06's electronic permittivity was 5% below the measured one in MnO, and 7 to 25% below PBEsol+U's in four oxides.", "Electronic permittivity ε∞, with the ions held: 6.08 in the plane of a and b and 4.83 along c, with a mean of 5.66. Well below the gap and above the vibrations, the mean gives a refractive index of 2.380, and the birefringence is 0.269, with the lower index for a field along c.", "Born charges in e, as means over directions: Cu +0.88 (principal values +0.59, +0.59 and +1.47), Cr +3.13 (principal values +2.04, +3.67 and +3.67), O −2.01 (principal values −2.13, −2.13 and −1.75).", "Static permittivity, with the ions free and the cell held: 9.84 in the plane of a and b and 6.04 along c, with a mean of 8.58. Of the 2.91 that the ions add to the mean, 2.50 comes from the vibration at 502 cm⁻¹ (kinetic energy 68% O and 32% Cr) and 0.40 from that at 688 cm⁻¹ (78% O and 12% Cr). The polar vibrations' mean frequency, weighted by what each adds and taken over inverse squares, is 519 cm⁻¹.", "Optical vibrations at Γ, without the longitudinal shift, in cm⁻¹: 144* (×2), 379*, 455 (×2), 502* (×2), 688*, 700. Those marked * are infrared-active. The lowest one's kinetic energy is 56% Cu, 33% Cr and 11% O, and the highest one's 100% O. With the field that a long polar wave brings, the highest frequency in any direction is 769 cm⁻¹, and that vibration's kinetic energy is 78% O and 13% Cr.", "For comparison, the crystal was relaxed again and calculated wholly in PBEsol, with a U of 2.8 eV on Cr. Its volume there is 0.2% smaller. That gives a mean electronic permittivity of 7.63 and a static one of 10.3, with the lowest vibration at 144 cm⁻¹."], "on_the_method": {"caveats": ["Our DFT code calculated the vibrations at Γ and the Born charges in r²SCAN, from the forces and the Berry phases with atoms moved, for the relaxed crystal, in its magnetic order and averaged over that order's domains. Perturbation theory here doesn't take that functional with spin, so the electronic permittivity is HSE06's, on the same structure. The field's k-mesh was a little too coarse. So the response is corrected by half of the change that PBEsol+U shows from that mesh to a converged one, since HSE06's electronic permittivity changed by about that share in our tests. Uncorrected, its mean is 5.56. In our tests HSE06's electronic permittivity was 5% below the measured one in MnO, and 7 to 25% below PBEsol+U's in four oxides."]}}, "run_times": {"this_calculation": ["Our DFT code, r²SCAN single point (16 atoms, 60 k-points, spin-polarised): 19 s on 4 vCPUs (AMD EPYC).", "Our DFT code, r²SCAN single point (16 atoms, 240 k-points, spin-polarised): 29 s on 16 vCPUs (AMD EPYC).", "Our DFT code, r²SCAN relaxation (16 atoms, 60 k-points, spin-polarised, 6 steps): 47 s on 16 vCPUs (AMD EPYC).", "Our DFT code, r²SCAN single point with band energies, 2 runs (16 atoms, 240 k-points, spin-polarised): 29 s (bands at 127 k-points) and 33 s (bands at 72 k-points) on 16 vCPUs (AMD EPYC).", "Our DFT code, r²SCAN finite-difference Γ-point phonons with their ground state (16 atoms, 90 k-points, spin-polarised): 9.6 min on 16 vCPUs (AMD EPYC).", "Our DFT code, r²SCAN single point with Berry-phase polarisation, 13 runs (16 atoms, 150 k-points, spin-polarised): 58 s to 3.0 min each on 16 vCPUs, summing to 20 min.", "Our DFT code, HSE06 single point (16 atoms, 24 k-points, spin-polarised): 2.1 min on 16 vCPUs (AMD EPYC).", "Our DFT code, HSE06 DFPT permittivity and Born charges with their ground state (16 atoms, 24 k-points, spin-polarised): 37 min on 16 vCPUs (Intel Xeon).", "Our DFT code, PBEsol+U single point (16 atoms, 60 k-points, spin-polarised): 15 s on 4 vCPUs (AMD EPYC).", "Our DFT code, PBEsol+U single point, 2 runs (16 atoms, 240 k-points, spin-polarised): 27 s each on 16 vCPUs (Intel Xeon).", "Our DFT code, PBEsol+U single point with band energies, 6 runs (16 atoms, 240 k-points, spin-polarised): from 19 s (bands at 27 k-points) to 50 s (bands at 127 k-points) on 16 vCPUs, summing to 3.4 min.", "Our DFT code, PBEsol+U DFPT permittivity and Born charges with their ground state (16 atoms, 24 k-points, spin-polarised): 2.1 min on 16 vCPUs (Intel Xeon).", "Our DFT code, PBEsol+U DFPT permittivity and Born charges with their ground state (16 atoms, 90 k-points, 384-point k-mesh for the field's response in a reduced basis, spin-polarised): 2.2 min on 32 vCPUs (AMD EPYC).", "Our DFT code, PBEsol+U relaxation (16 atoms, 60 k-points, spin-polarised, 5 steps): 26 s on 16 vCPUs (AMD EPYC).", "Our DFT code, PBEsol+U DFPT Γ-point phonons, permittivity and Born charges with their ground state (16 atoms, 90 k-points, 384-point k-mesh for the field's response in a reduced basis, spin-polarised): 4.6 min on 32 vCPUs (AMD EPYC).", "Together these used 24 vCPU-hours."]}}